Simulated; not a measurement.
{"formula": "Cs2HgOsF6", "space_group": "C2/m", "property": "magnetic ground state among collinear orders", "method": {"name": "r²SCAN", "program": "dft", "known_error": "On insulators without a U in our tests, it told rightly whether a magnet has a net moment or is an antiferromagnet in 124 of 135, missed measured ordered moments by 0.4 μB on average, and gave an order to 9 of 22 that really have none. Its competing phases and elements may have used any of our builds. Put on one zero, their energies agreed within 0.13 meV per atom in nine of ten, but about one magnetic run in fifty ended in another state."}, "notes": ["The moments are spins alone, and a site's is that within a sphere whose radius is about 0.4 of its atom's shortest bond. That holds only a third to three quarters of a 4d or 5d ion's spin.", "A label such as F2 counts that element's sites, in the structure's order.", "The values with spin–orbit coupling rest on a further run, with no atom moved and the spins started along c. All the others leave it out.", "The magnetic orders were compared without spin–orbit coupling, which is strong on Os, and can change which is lowest."], "caution": "Some of these results are doubtful; see the notes after them.", "structure": {"cell": {"a": 11.155, "b": 6.547, "c": 7.254, "beta": 119.58}, "sites": [["Cs", "4i", 0.2397, 0, 0.7439], ["Hg", "2a", 0, 0, 0], ["Os", "2d", 0, 0.5, 0.5], ["F", "4i", 0.333, 0, 0.2301], ["F", "8j", 0.0689, 0.283, 0.3885]], "relaxed_in": "r²SCAN", "starting_structure": "a calculated one from the Alexandria database"}, "values": {"magnetic_order": "ferromagnetic", "kind_of_order_is_decided_in_this_method": false, "net_moment_μB_per_formula_unit": 2.0, "magnetisation_T": 0.1, "site_moments_μB": {"Os": 1.01, "F2": 0.04, "F1": 0.09}, "with_spin_orbit": {"sizes_of_spin_moments_μB": {"Os": 0.94}, "net_spin_moment_μB_per_formula_unit": 1.88}, "without_it_on_the_same_k_points": {"sizes_of_spin_moments_μB": {"Os": 1.01}, "net_spin_moment_μB_per_formula_unit": 2.0}, "list_of_orders_from_another_structure_or_filling": [{"order": "spins opposed in 7/12 of the Os–Os pairs at 6.85 Å", "energy_meV_per_magnetic_atom": -228}, {"order": "spins opposed in 2/3 of the Os–Os pairs at 6.85 Å", "energy_meV_per_magnetic_atom": -203}, {"order": "spins opposed in half of the Os–Os pairs at 6.85 Å", "energy_meV_per_magnetic_atom": -71}, {"order": "parallel spins", "energy_meV_per_magnetic_atom": 0}]}, "ground_state": {"method": "r²SCAN", "program": "dft", "energy_above_hull_meV_per_atom": 66}, "notes_on_the_results": {"notes": ["By their coarse meshes of k-points, the list's energies can be several meV off.", "The crystal's relaxation began in space group Fm-3m with 10 atoms in the primitive cell, and didn't keep that symmetry.", "The magnetic order is undecided, since the lowest states are too close to rank with confidence. One of them has opposed spins and no net moment, and the values are for another.", "No state is clearly lower than this one, of those found from nine collinear starts. The list's distances and energies, per Os, are from rougher runs with fewer k-points, on the structure to which parallel spins first relaxed. With the two compared states relaxed and with the full k-points, the best other state lies 0.1 meV per Os lower. That is so slight that parallel spins are shown by convention. The list leaves out the state without moments, which lies at +796. In the list, the states at −71 and 0 are metals.", "Parallel spins gain 494 meV per Os on leaving the crystal's symmetry, under which the electrons share a degenerate level's orbitals equally. That comes from filling some of those orbitals rather than others, together with the distortion, and mostly from the filling if the atoms hardly move.", "The list is from before parallel spins gained 494 meV per Os, so its differences hold much of that gain, and aren't couplings of the spins.", "Without a U, the gap in r²SCAN of a compound with moments on an open d shell can be several times too narrow."]}}